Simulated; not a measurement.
{"material": "HfSSe (S–Hf–Se from the bottom) on GaSe, antiparallel", "series": ["One layer on GaSe, antiparallel, on a common lattice: the upper layer changes", "HfSSe (S–Hf–Se from the bottom) on one layer, antiparallel, on a common lattice: the lower layer changes"], "method": "Plane-wave PAW DFT in VASP, with static nuclei and a dipole correction, for a free-standing stack. It's relaxed in r²SCAN+rVV10 at 480 eV and 12×12 k-points, and again in each of rev-vdW-DF2, optB86b-vdW and LDA, on that method's own lattice. The layers are strained to one lattice, at which their tensions cancel, so there is no moiré. HSE06-D3(BJ) gives single points on the r²SCAN+rVV10 structures, at 350 eV and 9×9 k-points. Levels are generalised Kohn–Sham ones, on the mesh and the lines of symmetry, or for HSE06 on its mesh and at the main method's edges and valleys. Spin–orbit coupling is left out unless it's named, and starts with spin were tried in r²SCAN+rVV10. Each layer's type of structure is assumed, and it may never have been made in that form. The whole upper layer is shifted along the cell's long diagonal, and at each shift only its mean place in the plane is held. Each stacking keeps its symmetry, which in the hollows is threefold. Barriers and stresses are read from a Fourier series through those energies and slopes. Real bilayers switch by moving their walls, so the barrier gives no coercive field. The FFT grids are set by hand, so that compared runs share them, and VASP warns wherever one is under its accurate size.", "definitions": "In the eclipsed stacking the facing anions lie over each other, and the hollow ones are a third and two thirds of the cell's long diagonal from it. A stacking's letters are its planes' sites from the bottom, with capitals for the anions and a space between layers. Two layers are parallel if the sites run the same way from the first plane of each to its second. The binding energy is against the layers alone on the same lattice, per area of one interface, and a spacing is between the facing planes of atoms. The potential's step is the electrostatic potential in the vacuum above less that below, and so is positive where the dipole points up. An electron's vacuum level is that much higher below than above. The polarisation is the dipole per area, which is ε₀ times the step. The moved electrons are those that cross the middle of a gap as the layers are put together.", "known_errors": ["Against measurements, r²SCAN+rVV10's mean absolute error, as a share of their mean, is 16% for the steps of BN's and four dichalcogenides' parallel stacks of 2 to 6 layers (chiefly Wang et al., arXiv:2108.07659, and Cao et al., arXiv:2407.20303; 14 values, mostly too low; 18% in changes between like cases, with 13 of 16 the right way; mark met); 2.8% for a BN bilayer's steps up to 1.7 GPa (arXiv:2609.30491; 5 values, mostly too high; 13% in changes between like cases, with 10 of 10 the right way; mark met); 6% for the splittings at K between the layers of WSe₂ (2 values; 36% in changes between like cases, with 1 of 1 the right way; mark met); 7% for bilayers' shear modes (10 values, mostly too low; 29% in changes between like cases, with 4 of 4 the right way; mark met); 6% for their breathing modes (7 values, mostly too low; 48% in changes between like cases, with 5 of 5 the right way; mark met); 51% for a shear wall's width in WS₂ (Weston et al., arXiv:1911.12664, who don't define it; 1 value, too high; mark missed); 0.3% for hexagonal layers' lattice constants, against their bulk crystals' (11 values, mostly too high; 2.2% in changes between like cases, with 53 of 53 the right way; mark met); 1.6% for the distances between layers' middles, against their bulk crystals' (13 values, mostly too high; 3.4% in changes between like cases, with 67 of 67 the right way; mark met). The marks are our own, and were set beforehand.", "Barriers and binding energies weren't checked against measurements. In an early sample of these bilayers, the bridge's energy differs from the RPA's by 6% (40 cases, and 30% at worst) in r²SCAN+rVV10, and by 77% (40 cases, mostly above, and 124% at worst) in HSE06-D3(BJ). Neither the RPA nor HSE06-D3(BJ) has its own spacings, on which that energy depends steeply.", "The LDA has no long-range dispersion. Its binding energies in an early sample of bilayers differ from r²SCAN+rVV10's by 34% (144 cases, mostly below, and 50% at worst).", "In an early sample, Quantum ESPRESSO differs from VASP by 7% (47 cases, mostly below, and at worst −9.9 against +1.9 mV) in the step, and 11% (56 cases, mostly below, and 18% at worst) in the bridge's energy. Each such percentage is the sum of the differences' sizes over the sum of the values'. A later case can differ by more than the sample's worst.", "A Janus layer's own step differs between the codes through Quantum ESPRESSO's potentials, which were made for PBE. In one MoSSe layer its step is 11% under VASP's with PseudoDojo's and 5% over with SG15's, while harder potentials move VASP's by under 2%.", "Band edges and gaps weren't checked against measurements. These methods' gaps, HSE06's included, are usually under a free layer's quasiparticle gap."], "layers_from_the_bottom": [{"layer": "GaSe", "structure": "of GaSe's type", "r²SCAN+rVV10": {"own_lattice_constant_A": 3.751, "strain_percent": -0.84, "size_of_its_own_step_V": 0.0}}, {"layer": "HfSSe (S–Hf–Se from the bottom)", "structure": "octahedral (T)", "r²SCAN+rVV10": {"own_lattice_constant_A": 3.687, "strain_percent": 0.89, "size_of_its_own_step_V": 0.071}}], "symmetry": "The two hollow stackings aren't related by symmetry, so they can differ in energy, and their dipoles needn't be opposite.", "lattice_constant_A": {"r²SCAN+rVV10": 3.72, "rev-vdW-DF2": 3.728, "optB86b-vdW": 3.72, "LDA": 3.663}, "binding_energy_in_the_lower_hollow_meV_per_A2": {"r²SCAN+rVV10": 15.98, "LDA": 10.58}, "stackings": {"first hollow": {"sites": "AbbA BaC", "spacing_A": {"r²SCAN+rVV10": 3.231, "rev-vdW-DF2": 3.163, "optB86b-vdW": 3.16, "LDA": 3.05}, "potential's_step_mV": {"r²SCAN+rVV10": -90.1, "rev-vdW-DF2": -74.0, "optB86b-vdW": -64.8, "LDA": -114.6, "HSE06-D3(BJ)": -65.1}, "upward_force_left_on_the_upper_layer_eV_per_A_per_cell": {"HSE06-D3(BJ)": -0.094}, "electrons_moved_up_1e12_per_cm2": {"r²SCAN+rVV10": [0.69]}, "shear_mode_of_rigid_layers_per_cm": {"r²SCAN+rVV10": 11.4, "rev-vdW-DF2": 11.0, "optB86b-vdW": 11.2, "LDA": 10.7}, "breathing_mode_of_rigid_layers_per_cm": {"r²SCAN+rVV10": 26.1, "rev-vdW-DF2": 26.5, "optB86b-vdW": 26.7, "LDA": 26.8}, "gap_eV": {"r²SCAN+rVV10": 1.092, "rev-vdW-DF2": 0.844, "rev-vdW-DF2 with spin–orbit coupling": 0.723, "optB86b-vdW": 0.846, "LDA": 0.645, "HSE06": 1.508}, "valence_and_conduction_edges_against_the_vacuum_above_eV": {"r²SCAN+rVV10": [-6.098, -5.006], "rev-vdW-DF2": [-6.035, -5.191], "rev-vdW-DF2 with spin–orbit coupling": [-5.911, -5.187], "optB86b-vdW": [-5.996, -5.15], "LDA": [-5.958, -5.313], "HSE06": [-6.334, -4.826]}, "their_places": {"r²SCAN+rVV10": ["0.17 of the way from Γ to K, with 88% and 12% on the layers from the bottom", "M, with 1% and 99% on the layers from the bottom"], "rev-vdW-DF2 with spin–orbit coupling": ["Γ, with 2% and 98% on the layers from the bottom", "M, with 1% and 99% on the layers from the bottom"], "HSE06": ["0.17 of the way from Γ to K, with 88% and 12% on the layers from the bottom", "M, with 1% and 99% on the layers from the bottom"]}}, "second hollow": {"sites": "AbbA CbA", "energy_over_the_first_hollow_meV_per_cell": {"r²SCAN+rVV10": -9.16, "optB86b-vdW": -13.02, "LDA": -17.44, "HSE06-D3(BJ)": -15.83}, "spacing_A": {"r²SCAN+rVV10": 3.155, "rev-vdW-DF2": 3.079, "optB86b-vdW": 3.08, "LDA": 2.931}, "potential's_step_mV": {"r²SCAN+rVV10": -71.3, "rev-vdW-DF2": -47.9, "optB86b-vdW": -42.1, "LDA": -88.7, "HSE06-D3(BJ)": -41.0}, "upward_force_left_on_the_upper_layer_eV_per_A_per_cell": {"HSE06-D3(BJ)": -0.095}, "electrons_moved_up_1e12_per_cm2": {"r²SCAN+rVV10": [0.08]}, "shear_mode_of_rigid_layers_per_cm": {"r²SCAN+rVV10": 13.9, "rev-vdW-DF2": 14.2, "optB86b-vdW": 14.3, "LDA": 15.3}, "breathing_mode_of_rigid_layers_per_cm": {"r²SCAN+rVV10": 26.3, "rev-vdW-DF2": 26.9, "optB86b-vdW": 26.9, "LDA": 28.6}, "gap_eV": {"r²SCAN+rVV10": 1.053, "rev-vdW-DF2": 0.795, "rev-vdW-DF2 with spin–orbit coupling": 0.719, "optB86b-vdW": 0.801, "LDA": 0.638, "HSE06": 1.463}, "valence_and_conduction_edges_against_the_vacuum_above_eV": {"r²SCAN+rVV10": [-6.067, -5.014], "rev-vdW-DF2": [-5.998, -5.203], "rev-vdW-DF2 with spin–orbit coupling": [-5.918, -5.199], "optB86b-vdW": [-5.962, -5.161], "LDA": [-5.97, -5.332], "HSE06": [-6.298, -4.834]}, "their_places": {"r²SCAN+rVV10": ["0.17 of the way from Γ to K, with 87% and 13% on the layers from the bottom", "M, with 1% and 99% on the layers from the bottom"], "rev-vdW-DF2 with spin–orbit coupling": ["Γ, with 2% and 98% on the layers from the bottom", "M, with 1% and 99% on the layers from the bottom"], "HSE06": ["0.17 of the way from Γ to K, with 88% and 12% on the layers from the bottom", "M, with 1% and 99% on the layers from the bottom"]}}, "bridge": {"sites": "midway between the hollows", "energy_over_the_first_hollow_meV_per_cell": {"r²SCAN+rVV10": 8.74, "LDA": 4.64, "HSE06-D3(BJ)": 13.03}, "spacing_A": {"r²SCAN+rVV10": 3.295, "LDA": 3.099}, "potential's_step_mV": {"r²SCAN+rVV10": -93.2, "LDA": -125.3, "HSE06-D3(BJ)": -63.7}, "upward_force_left_on_the_upper_layer_eV_per_A_per_cell": {"HSE06-D3(BJ)": -0.093}}, "eclipsed": {"sites": "AbbA AcB", "energy_over_the_first_hollow_meV_per_cell": {"r²SCAN+rVV10": 61.04, "optB86b-vdW": 59.52, "LDA": 45.88, "HSE06-D3(BJ)": 96.09}, "spacing_A": {"r²SCAN+rVV10": 3.768, "rev-vdW-DF2": 3.662, "optB86b-vdW": 3.658, "LDA": 3.577}, "potential's_step_mV": {"r²SCAN+rVV10": -141.3, "rev-vdW-DF2": -140.1, "optB86b-vdW": -131.1, "LDA": -207.4, "HSE06-D3(BJ)": -106.0}, "upward_force_left_on_the_upper_layer_eV_per_A_per_cell": {"HSE06-D3(BJ)": -0.085}}}, "sliding_between_the_hollows": {"change_in_the_step_from_the_first_to_the_second_mV": {"r²SCAN+rVV10": 18.8, "rev-vdW-DF2": 26.0, "optB86b-vdW": 22.7, "LDA": 26.0, "HSE06-D3(BJ)": 24.0}, "half_the_change_in_polarisation_pC_per_m": {"r²SCAN+rVV10": 0.083, "rev-vdW-DF2": 0.115, "optB86b-vdW": 0.101, "LDA": 0.115, "HSE06-D3(BJ)": 0.106}, "methods_agree_on_that_change's_sign": "yes", "methods_agree_on_the_lower_hollow": "yes", "barrier_from_the_lower_hollow_meV_per_cell": {"r²SCAN+rVV10": 18.21, "LDA": 23.23}, "barrier_from_the_lower_hollow_meV_per_A2": {"r²SCAN+rVV10": 1.52, "LDA": 1.999}, "barrier_from_the_higher_hollow_meV_per_cell": {"r²SCAN+rVV10": 9.05, "LDA": 5.79}, "largest_shear_stress_out_of_the_lower_hollow_MPa": {"r²SCAN+rVV10": 326.0, "optB86b-vdW": 361.0, "LDA": 412.0}}, "r²SCAN+rVV10_along_the_long_diagonal": {"shift_from_the_eclipsed_stacking_A": [0.0, 1.074, 2.147, 2.684, 3.221, 3.758, 4.295, 5.369], "energy_meV_per_cell": [61.04, 36.22, 0.0, 5.75, 8.74, 0.14, -9.16, 35.09], "spacing_A": [3.768, 3.522, 3.231, 3.272, 3.295, 3.224, 3.155, 3.508], "potential's_step_mV": [-141.3, -122.2, -90.1, -92.3, -93.2, -83.7, -71.3, -123.8]}, "r²SCAN+rVV10_structure_in_the_second_hollow": {"cell_A": [[3.2212, -1.8598, 0.0], [3.2212, 1.8598, 0.0], [0.0, 0.0, 25.0]], "fractional_positions": {"Se": "0.0000 0.0000 0.2825; 0.0000 0.0000 0.4739; 0.0000 0.0000 0.7187", "Ga": "0.3333 0.3333 0.3296; 0.3333 0.3333 0.4268", "S": "0.6667 0.6667 0.6001", "Hf": "0.3333 0.3333 0.6549"}}, "run_times": ["r²SCAN+rVV10 relaxation in VASP, 10 runs (3 to 4 atoms): 138 to 407 s each on 8 vCPUs (AMD EPYC, Intel Xeon).", "r²SCAN+rVV10 relaxation in VASP, 10 runs (4 to 7 atoms): 359 to 1,541 s each on 16 vCPUs (AMD EPYC).", "r²SCAN+rVV10 single point and bands in VASP, 2 runs (7 atoms): 305 to 321 s each on 32 vCPUs (AMD EPYC, Intel Xeon).", "r²SCAN+rVV10 single points in VASP, 2 runs (7 atoms): 765 to 993 s each on 16 vCPUs (AMD EPYC, Intel Xeon).", "rev-vdW-DF2 relaxation in VASP, 13 runs (3 to 7 atoms): 61 to 658 s each on 8 vCPUs (AMD EPYC, Intel Xeon).", "rev-vdW-DF2 relaxation in VASP, 5 runs (7 atoms): 403 to 673 s each on 16 vCPUs (AMD EPYC, Intel Xeon).", "rev-vdW-DF2 single point and bands in VASP, 2 runs (7 atoms): 187 to 330 s each on 16 vCPUs (AMD EPYC, Intel Xeon).", "rev-vdW-DF2 single point and bands with spin–orbit coupling in VASP, 2 runs (7 atoms): 941 to 960 s each on 32 vCPUs (Intel Xeon).", "rev-vdW-DF2 single points in VASP, 2 runs (7 atoms): 546 to 553 s each on 8 vCPUs (AMD EPYC).", "optB86b-vdW relaxation in VASP, 13 runs (3 to 7 atoms): 65 to 592 s each on 8 vCPUs (AMD EPYC, Intel Xeon).", "optB86b-vdW relaxation in VASP, 5 runs (7 atoms): 448 to 752 s each on 16 vCPUs (AMD EPYC, Intel Xeon).", "optB86b-vdW single point and bands in VASP, 2 runs (7 atoms): 111 to 112 s each on 16 vCPUs (AMD EPYC).", "optB86b-vdW single points in VASP, 2 runs (7 atoms): 598 to 819 s each on 8 vCPUs (AMD EPYC).", "LDA relaxation in VASP, 13 runs (3 to 7 atoms): 34 to 402 s each on 8 vCPUs (AMD EPYC, Intel Xeon).", "LDA relaxation in VASP, 5 runs (7 atoms): 387 to 587 s each on 16 vCPUs (AMD EPYC).", "LDA single point and bands in VASP, 2 runs (7 atoms): 185 to 213 s each on 16 vCPUs (AMD EPYC).", "LDA single points in VASP, 2 runs (7 atoms): 465 to 587 s each on 8 vCPUs (AMD EPYC).", "HSE06-D3(BJ) single point in VASP, 4 runs (7 atoms): 1,312 to 2,953 s each on 32 vCPUs (AMD EPYC, Intel Xeon).", "r²SCAN+rVV10 single points with spin in VASP, 2 runs (7 atoms): 414 to 489 s each on 16 vCPUs (AMD EPYC).", "r²SCAN+rVV10 single points of the layers, together and alone, in VASP, 2 runs (7 atoms): 336 to 378 s each on 16 vCPUs (AMD EPYC, Intel Xeon).", "r²SCAN+rVV10 relaxation in VASP (7 atoms): 784 s on 32 vCPUs (AMD EPYC)."]}